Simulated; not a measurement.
{"formula": "CaTe", "space_group": "Fm-3m", "property": "relaxed structure and ground state", "method": {"name": "LAK", "program": "VASP 6.6.1", "in_general": "The crystal is relaxed with density functional theory in VASP, a plane-wave PAW code, using LAK, a meta-GGA functional, with spin. DFT starts from a learned potential's guess (PET-MAD or PET-OMat) where that lies near the starting structure, and from the starting structure too where the guess goes far. A few collinear magnetic orders are tried wherever a moment survives, and the relaxation keeps the starting symmetry unless such an order lowers it. All this is at 0 K, for perfectly ordered crystals, without zero-point energy, spin–orbit coupling, a Hubbard U or long-range dispersion forces. VASP gives the energies, forces and stresses, and our own optimiser moves the atoms and the cell, with the stress corrected for the finite cutoff.", "caveats": ["Spin–orbit coupling, which is left out, may narrow this gap. In our tests on 257 tellurides, pooled over methods from PBE and r²SCAN to hybrids and G₀W₀, it took 0.2 eV off the gap in the median, and up to 0.6."]}, "structure": {"cell": {"a": 6.454}, "sites": [["Ca", "4a", 0, 0, 0], ["Te", "4b", 0.5, 0.5, 0.5]], "relaxed_in": "LAK", "starting_structure": "a measured one from the Crystallography Open Database", "before_relaxation": {"space_group": "Fm-3m", "cell": {"a": 6.345}, "sites": [["Ca", "4a", 0, 0, 0], ["Te", "4b", 0.5, 0.5, 0.5]]}}, "values": {"volume_Å3_per_atom": 33.6, "density_g_per_cm3": 4.14, "formation_energy_eV_per_atom": -1.761, "band_gap_eV": 2.19, "least_direct_gap_eV": 3.23, "magnetic_order": "none"}, "measured": ["Measured at an unlisted temperature: a = 6.345 Å (Wyckoff, Crystal Structures, volume 1, 1963; COD 9008608). The relaxed volume is 5.2% larger."], "notes_on_the_results": {"notes": ["Relaxed CaTe: space group Fm-3m, 2 atoms in the primitive cell, 33.60 Å³ per atom, 4.14 g/cm³", "Neighbours: Ca has 6 Te at 3.23 Å [CaTe₆ octahedron]. Te has 6 Ca at 3.23 Å.", "Formation energy: −1.761 eV per atom, from fcc Ca (space group Fm-3m) and trigonal Te (space group P3_121).", "Magnetism: no moments survive from a start with parallel spins.", "Band gap (LAK): 2.19 eV, indirect, from Γ to X. The least direct gap is 3.23 eV, at X. Spin–orbit coupling, which is left out, may narrow this gap. In our tests on 257 tellurides, pooled over methods from PBE and r²SCAN to hybrids and G₀W₀, it took 0.2 eV off the gap in the median, and up to 0.6."]}, "run_times": {"this_calculation": ["VASP, LAK single point, 2 runs (2 atoms): 17 s (4×4×4 k-mesh, spin-polarised, light settings) and 19 s (7×7×7 k-mesh) on 4 vCPUs (AMD EPYC).", "The learned potential PET-OMat, finite-difference Hessian to precondition DFT's relaxation (2 atoms): 10 s on 4 vCPUs (Intel Xeon).", "VASP, LAK relaxation (2 atoms, 4×4×4 k-mesh, 3 steps): 44 s on 4 vCPUs (AMD EPYC).", "VASP, LAK single point with band energies (2 atoms, 5×5×5 k-mesh, bands at 91 k-points): 1.9 min on 4 vCPUs (AMD EPYC).", "Together these used 14 vCPU-minutes."]}}